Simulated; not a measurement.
{"formula": "MgTi0.75Ge0.25O3", "space_group": "R-3", "property": "random alloy", "of": {"alloy": "MgTi1-xGexO3", "x": 0.25}, "method": {"name": "r²SCAN on a special quasirandom cell of 120 atoms, at 0 K and without the entropy of mixing; the gap is HSE06's without spin–orbit coupling, self-consistent on one k-point, plus what a dense mesh adds in the end members, and with degenerate band edges averaged", "program": "The DFT code, and icet 4.0 for the arrangement"}, "notes": ["In our tests two codes' mixing energies differed by up to 1.3 meV per atom, which here would be 0.03 eV in the interaction parameter.", "The distances are means over each shared site's 6 nearest atoms.", "The formation energy is relative to hcp Mg, ω-Ti (lower in r²SCAN than its usual form), diamond Ge and O₂ molecules.", "Coordinates of k are in the reciprocal axes of the conventional cell."], "caution": "Some of these results are doubtful; see the notes after them.", "values": {"band_gap_eV": 5.25, "band_gap_with_spin_orbit_eV": 5.24, "gap_type": null, "bowing_at_this_x_eV": null, "end_members_gaps_in_this_structure_eV": {"MgTiO3": 5.31, "MgGeO3": 5.94}, "mixing_energy_meV_per_atom": 11.4, "interaction_parameter_eV_per_shared_site": 0.304, "formation_energy_eV_per_atom": -3.005, "density_g_per_cm3": 4.15, "volume_Å3_per_atom": 10.1, "volume_above_vegards_law_percent": 0.1, "mean_nearest_neighbour_distances_Å": {"Ti–O": 1.98, "Ge–O": 1.92}}, "structure": {"cell": {"a": 5.031, "c": 13.832}, "sites": [["Mg", "6c", 0, 0, 0.1443], [{"Ti": 0.75, "Ge": 0.25}, "6c", 0, 0, 0.3538], ["O", "18f", 0.0184, 0.3734, 0.9207]], "relaxed_in": "r²SCAN", "starting_structure": "one between the relaxed MgTiO3 and MgGeO3, both begun in the structure of MgTiO3, which is a measured one from the Crystallography Open Database"}, "ground_state": {"method": "r²SCAN", "program": "dft", "energy_above_hull_meV_per_atom": 14}, "notes_on_the_results": {"notes": ["The conduction bottom has only 34% of its weight near k = (0.17, 0.33, 0.46), unlike an end member's, so the gap counts as neither direct nor indirect. It may be narrower in a larger cell.", "The bowing has no value, since a band edge is unlike the end members'. Taken as they stand, the gaps would give 4.39 eV.", "That figure is of the gap from Γ to near k = (0.17, 0.33, 0.46), which is 5.31 eV in MgTiO3 and 8.34 in MgGeO3.", "The structure is the supercell's average, in MgTiO3's symmetry, and the atoms lie up to 0.07 Å from its sites. A learned potential took the relaxation's first steps, and DFT finished it."], "on_the_method": {"known_error": "In our tests on 35 oxides of early transition metals to which it gave over 4 eV, HSE06's gap was always wider than the measured one, mostly an edge of absorption, by 1.0 eV on average."}}, "run_times": {"this_property": ["r²SCAN single point, 7 runs (10 atoms): from 6 s to 10 s (both of those: 432 k-points) on 4 vCPUs (AMD EPYC), summing to 61 s.", "r²SCAN relaxation, 4 runs (10 atoms): from 4 s to 11 s (both of those: 98 k-points, 6 steps) on 4 vCPUs, summing to 30 s.", "r²SCAN relaxation (120 atoms, 2×2×2 k-mesh, 4 steps): 64 s on 16 vCPUs (AMD EPYC).", "r²SCAN single point with band energies, 7 runs (10 atoms): from 5 s (98 k-points, bands at 92 k-points) to 13 s (98 k-points, bands at 30 k-points) on 4 vCPUs, summing to 54 s.", "r²SCAN single point with band energies (120 atoms, 1 k-point, bands at 13 k-points): 42 s on 16 vCPUs (AMD EPYC).", "The learned potential PET-MAD, first guess at the structure, which DFT may not use (10 atoms): 11 s on 4 vCPUs (AMD EPYC).", "The learned potential PET-MAD, relaxations of the shaken end members, with the choice of their supercell (120 atoms): 35 s on 4 vCPUs (Intel Xeon).", "HSE06 single point with band energies, 4 runs (10 atoms, bands at 5 k-points): from 10 s to 16 s (both of those: 4×4×4 k-mesh) on 16 vCPUs (AMD EPYC), summing to 54 s.", "icet and the learned potential PET-MAD, search for a special quasirandom structure, and its relaxation to start DFT from (120 atoms): 33 s on 4 vCPUs (Intel Xeon).", "r²SCAN+SOC single point with band energies, 2 runs (10 atoms, 12 k-points, bands at 5 k-points): 9 s each on 4 vCPUs (AMD EPYC).", "HSE06 single point with unfolded bands (120 atoms, 1 k-point, bands at 5 k-points): 27 min on 16 vCPUs (AMD EPYC).", "Together these used 8.2 vCPU-hours.", "Its runs, timed or not, include those on its pure end members."]}}